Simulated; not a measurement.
{"formula": "Sr2Pb2YCu3O8", "space_group": "Pmna", "property": "Bader charges", "method": {"name": "r²SCAN+U (U = 3 eV on Cu), with Bader's analysis of the density", "program": "our DFT code", "known_error": "In our tests on over 100 crystals, our DFT code's and VASP's mean charges of an element differed by 0.01 e in the median, and by about 0.3 e at most, in perchlorates, where our DFT code's match a calculation with all the electrons."}, "notes": ["Sites are numbered by element in the order of the structure's list, and are given only where an element's atoms differ by 0.05 e or more.", "A Bader charge is not an oxidation state: in a salt it's usually smaller, and in an alloy it also counts how the atoms share the space.", "Our own script averages the atoms' charges, and gives any maximum of the density on a bond between two like atoms of a non-metal or metalloid to those atoms.", "The values leave out spin–orbit coupling.", "The remaining notes are on the crystal's structure and ground state.", "In our tests on ten oxides and oxychlorides of divalent Cu, the gap in r²SCAN with a U missed measured ones by 0.4 eV on average, and was from 1.0 too narrow to 0.4 too wide.", "r²SCAN+U can choose the wrong magnetic order, or give one to a crystal that really has none.", "Where Cu is beyond divalent, the gap and the moments can be false: r²SCAN with a U gave both to LaCuO₃, whose films are paramagnetic metals (Wang et al., arXiv:2504.07369, 2025)."], "structure": {"cell": {"a": 5.365, "b": 15.778, "c": 5.439}, "sites": [["Sr", "4h", 0, 0.2194, 0.0003], ["Pb", "4h", 0, 0.3867, 0.4903], ["Y", "2a", 0, 0, 0], ["Cu", "2d", 0, 0.5, 0], ["Cu", "4h", 0, 0.105, 0.5004], ["O", "4g", 0.25, 0.0925, 0.25], ["O", "4g", 0.25, 0.9092, 0.25], ["O", "4h", 0, 0.2502, 0.5087], ["O", "4h", 0, 0.3836, 0.067]], "relaxed_in": "r²SCAN+U (U = 3 eV on Cu)", "starting_structure": "a calculated one from the Materials Project"}, "values": {"mean_charges_e": {"Sr": 1.62, "Pb": 1.17, "Y": 2.23, "Cu": 0.91, "O": -1.32}, "charges_of_unlike_sites_e": {"Cu1": 0.5, "Cu2": 1.11, "O1": -1.32, "O2": -1.32, "O3": -1.36, "O4": -1.25}, "mean_basin_volumes_Å3": {"Sr": 16.6, "Pb": 22.4, "Y": 11.8, "Cu": 11.4, "O": 13.3}}, "ground_state": {"method": "r²SCAN+U", "program": "our DFT code", "energy_above_hull_meV_per_atom": 8, "magnetic_order": "antiferromagnetic"}, "run_times": {"this_property": ["Our DFT code, r²SCAN+U single point with Bader charges (32 atoms, 100 k-points, spin-polarised): 2.5 min on 16 vCPUs (AMD EPYC)."]}}